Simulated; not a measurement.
{"formula": "Hf3ZrMn2", "space_group": "P4/mmm", "property": "relaxed structure and formation energy", "method": {"name": "r²SCAN", "program": "dft", "known_error": "On magnetic metals in our tests, it missed measured formation enthalpies by 0.08 eV per atom and volumes by 2% on average. Its competing phases and elements may have used any of our builds. Put on one zero, their energies agreed within 0.13 meV per atom in nine of ten, but about one magnetic run in fifty ended in another state."}, "notes": ["A learned potential took the relaxation's first steps, and DFT finished it. No distortion of lower symmetry was looked for, except any that an order of spins or orbitals brings, so the crystal may be unstable against one.", "The values with spin–orbit coupling rest on a further run, with no atom moved and the spins started along c. All the others leave it out.", "The hull is built from a list of measured and predicted phases of these elements, in the same method. Most of those were relaxed by a learned potential and then loosely by DFT, which in a few left the potential's cell as it was.", "In our tests the cohesive energies of 22 transition metals missed by 0.4 eV per atom on average, and a compound carries its elements' errors in proportion.", "The states at the Fermi level are averaged over about 0.1 eV.", "A label such as Hf1 counts that element's sites, in the structure's order.", "The formation energy is relative to hcp Hf, ω-Zr (lower in r²SCAN than its usual form) and antiferromagnetic δ-Mn (lower in r²SCAN than its usual form).", "Our list of phases has no other structure of this formula, so none was compared.", "r²SCAN can give a metal moments that are too large, or that the real one lacks, and can choose the wrong order.", "r²SCAN's large moments on Mn made several metals' volumes over 5% too large in our tests."], "caution": "Some of these results are doubtful; see the notes after them.", "structure": {"cell": {"a": 3.108, "c": 12.236}, "sites": [["Hf", "1a", 0, 0, 0], ["Hf", "2g", 0, 0, 0.3108], ["Zr", "1d", 0.5, 0.5, 0.5], ["Mn", "2h", 0.5, 0.5, 0.1535]], "relaxed_in": "r²SCAN", "before_relaxation": {"source": "a calculated one from the Alexandria database", "space_group": "P4/mmm", "cell": {"a": 3.194, "c": 10.631}, "sites": [["Hf", "1a", 0, 0, 0], ["Hf", "2g", 0, 0, 0.2905], ["Zr", "1d", 0.5, 0.5, 0.5], ["Mn", "2h", 0.5, 0.5, 0.1521]]}}, "values": {"formation_energy_eV_per_atom": 0.01, "energy_above_hull_meV_per_atom": 114, "cohesive_energy_eV_per_atom": 5.2, "band_gap_eV": 0.0, "states_at_fermi_level_per_eV_per_atom": 0.82, "unenhanced_sommerfeld_coefficient_mJ_per_K2_per_mol_of_atoms": 1.94, "density_g_per_cm3": 10.35, "volume_Å3_per_atom": 19.69, "magnetic_order": "antiferromagnetic", "kind_of_order_is_decided_in_this_method": true, "net_moment_μB_per_formula_unit": 0.0, "formation_energy_with_spin_orbit_eV_per_atom": 0.005, "band_gap_with_spin_orbit_eV": 0.0, "states_at_fermi_level_with_spin_orbit_per_eV_per_atom": 0.88, "dimensions_of_bonding": 3, "is_polar": false, "nearest_neighbours_Å": {"Hf–Mn": 2.89, "Zr–Zr": 3.11}, "neighbours": {"Hf1": "8 Mn at 2.89 Å and 4 Hf at 3.11 Å [cuboctahedron]", "Hf2": "4 Mn at 2.92 Å, 4 Hf at 3.11 Å and 4 Zr at 3.19 Å [cuboctahedron]", "Zr": "4 Zr at 3.11 Å and 8 Hf at 3.19 Å [cuboctahedron]", "Mn": "8 Hf (4 at 2.89 and 4 at 2.92 Å) and 4 Mn at 3.11 Å [cuboctahedron]"}, "lowest_mixture_of_other_formulas": [{"formula": "HfMn2", "space_group": "P6_3/mmc", "share_of_atoms": 0.5, "formation_energy_eV_per_atom": -0.192, "structure_is_from": "the Materials Project"}, {"formula": "HfZr2", "space_group": "P6/mmm", "share_of_atoms": 0.25, "formation_energy_eV_per_atom": -0.03, "structure_is_from": "OQMD"}, {"formula": "Hf", "share_of_atoms": 0.25}], "energy_above_that_mixture_meV_per_atom": 114}, "notes_on_the_results": {"notes": ["Against the structure on which the magnetic orders were first compared, the lowest one's relaxation strains the crystal by up to 5.8% and shifts atoms by up to 0.05 Å."]}, "run_times": {"relaxation_and_ground_state": ["The learned potential PET-OMat, first guess at the structure, which DFT may not use (6 atoms): 8 s on 4 vCPUs (AMD EPYC).", "r²SCAN single point, 24 runs: from 8 s (6 atoms, 392 k-points, light settings) to 52 s (12 atoms, 196 k-points, spin-polarised, light settings) on 4 vCPUs, summing to 11 min.", "r²SCAN single point, 3 runs (12 atoms, spin-polarised): from 14 s (216 k-points, light settings) to 30 s (484 k-points) on 16 vCPUs (AMD EPYC), summing to 74 s.", "r²SCAN relaxation, 7 runs (spin-polarised): from 14 s (6 atoms, 392 k-points, 5 steps) to 33 s (12 atoms, 162 k-points, 7 steps) on 16 vCPUs (AMD EPYC), summing to 2.5 min.", "r²SCAN single point, 11 runs (spin-polarised, light settings): from 24 s (6 atoms, 432 k-points) to 89 s (12 atoms, 200 k-points) on 4 vCPUs (AMD EPYC), summing to 9.4 min.", "r²SCAN single point, 4 runs (12 atoms, spin-polarised, light settings): from 84 s to 4.6 min (both of those: 200 k-points) on 16 vCPUs (AMD EPYC), summing to 12 min.", "r²SCAN single point with band energies (6 atoms, 726 k-points, bands at 198 k-points, spin-polarised): 24 s on 16 vCPUs (AMD EPYC).", "r²SCAN single point with density of states (6 atoms, 200 k-points, 1,600-point k-mesh for the density of states, spin-polarised): 34 s on 4 vCPUs (AMD EPYC).", "r²SCAN+SOC single point with density of states (6 atoms, 200 k-points, 1,600-point k-mesh for the density of states): 30 s on 16 vCPUs (AMD EPYC).", "Together these used 5.9 vCPU-hours."]}}